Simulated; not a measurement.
{"material": "amorphous Zn₅₃Ga₃₅Hf₁₂ oxide", "family": "amorphous oxide semiconductors", "design": {"base": "Zn", "second": "Hf", "second_percent": 12, "third": "Ga", "third_percent": 35, "fourth": null, "fourth_percent": 0}, "nominal_atomic_percent": {"Ga": 15.25, "Hf": 5.23, "O": 56.43, "Zn": 23.09}, "method": "The learned potential PET-MAD-S 1.6 cooled 6 melts of about 101 atoms (starting temperature 3000 to 3400 K) at 67 to 75 K/ps, with its pressure corrected to DFT's, to 45% of their starting temperature, and then to 300 K in a few ps. r²SCAN+rVV10 then relaxed each glass's atoms and volume at 0 K. Springs kept the hot anions from pairing. So fast a quench leaves more disorder than a real glass has, and the composition may really crystallise or unmix. VASP then calculated the cells in r²SCAN+rVV10 at one k-point, without spin. A cell counts as relaxed if no force is over 0.15 eV/Å. A learned potential proposes how the ions follow a strain or a field, and directions in which it slides are pinned. That can leave one cell's modulus a fifth too high. The moduli are Voigt's averages, an upper bound. Neighbours are counted within 1.32 times the cation's usual distance to its three nearest anions, and their means are over the cations. The mean bond length averages each kind of bond's median. The formation energy is from the elements' crystals and molecules, whose runs had their own cutoff and k-meshes, with no correction. The electrons' responses are plain r²SCAN's. ε∞ is from our DFT code, by perturbation theory on a 3×3×3 mesh, with the cells as VASP had relaxed them. The ions' part of κ is VASP's, with Born charges from a finite field at one k-point. The spectrum is VASP's, of independent electrons on a 3×3×3 mesh, with the empty bands raised by HSE06's shift. Tauc's line is fitted where α is 30,000 to 200,000 per cm, and no gap is given where it ends well below the cells' lowest transitions. The index is at 633 nm, from our DFT code's ε∞, with that spectrum's dispersion.", "check_against_measurements": {"summary": "Against measurements on dense films and bulk glasses of oxides and oxynitrides, this method's mean error, and its root-mean-square error in a change, were: density 1% low and 5% (45 cases); Young's modulus 18% low and 21% (29 cases); index 1% high and 3% (34 cases); dielectric constant κ 3% low and 37% (76 cases); Tauc gap 13% low and 23% (31 cases, and 1 with no value). Over amorphous materials of all sorts, they were 1% high and 2% for 50 bond lengths, and 1% high and 13% for 53 coordination numbers. No formation energy or thermal conductivity was compared. Those cases had ε∞ from VASP's finite field at one k-point, so the index and κ with our DFT code's ε∞ haven't been compared with measurements.", "properties": {"density": {"bar": "met", "least_change_taken_as_resolved": "12%"}, "Young's modulus": {"bar": "missed, with an error in a change of 21% (23% among films), against a bar of 11% and 64% for predicting no change", "least_change_taken_as_resolved": "26%"}, "refractive index": {"bar": "missed, with an error in a change of 4.1% among films, against a bar of 3.5% and 19% for predicting no change", "least_change_taken_as_resolved": "7%"}, "dielectric constant κ": {"bar": "missed, with an error in a change of 37% (45% among films), against a bar of 15% and 90% for predicting no change", "least_change_taken_as_resolved": "57%"}, "mean bond length": {"bar": "missed, with an error in a change of 2.7% among films, against a bar of 2% and 22% for predicting no change", "least_change_taken_as_resolved": "4%"}, "mean coordination number": {"bar": "missed, with an error in a change of 13% (15% among films), against a bar of 10% and 69% for predicting no change", "least_change_taken_as_resolved": "17%"}}}, "density_g_per_cm3": {"mean": 6.074, "standard_error": 0.08, "cells": 6}, "youngs_modulus_gpa": {"mean": 106.627, "standard_error": 3.717, "cells": 6}, "refractive_index": {"mean": 1.994, "standard_error": 0.013, "cells": 4}, "static_dielectric_constant": {"mean": 12.932, "standard_error": 0.426, "cells": 4}, "mean_coordination": {"mean": 4.583, "standard_error": 0.029, "cells": 6}, "mean_bond_length_angstrom": {"mean": 1.972, "standard_error": 0.002, "cells": 6}, "formation_energy_ev_per_atom": {"mean": -2.062, "standard_error": 0.015, "cells": 6}, "reuss_lower_bound_on_youngs_modulus_gpa": 96.578, "neighbours": {"Ga": {"O": {"number": 4.435, "median_distance_angstrom": 1.878}}, "Hf": {"O": {"number": 6.031, "median_distance_angstrom": 2.091}}, "O": {"Ga": {"number": 1.193, "median_distance_angstrom": 1.878}, "Hf": {"number": 0.564, "median_distance_angstrom": 2.091}, "Zn": {"number": 1.781, "median_distance_angstrom": 1.997}}, "Zn": {"O": {"number": 4.35, "median_distance_angstrom": 1.997}}}, "notes_on_the_results": {"remarks": ["HSE06's highest filled and lowest empty levels at Γ, which may be a defect's, lie 3.25, 3.27, 3.27, 3.51 eV apart in the cells. It puts the six levels on each side of the gap 1.28 eV further apart, on average, than r²SCAN does.", "No Tauc gap is given, since the fitted line ends below the cells' lowest transitions.", "The cells' own indices are 2.018, 1.960, 1.991, 2.008, and those cells' mean density is 5.978 g/cm³."]}, "run_times": ["r²SCAN response to a field in our DFT code, 4 runs (99 to 103 atoms): 30 to 40 s each on one H100."]}